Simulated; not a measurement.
{"material": "Ir(001) on O-ended PtCoO₂(01−11) (delafossite structure)", "family": "metal films on metallic oxides", "design": {"metal": "Ir(001)", "substrate": "PtCoO2(01-11):O"}, "interface": "Ir(001) on O-ended PtCoO₂(01−11) (delafossite structure)", "metal_structure": "fcc", "model": "A clean film on a clean face, at 0 K. It is strained to a common cell with at least six of its atoms to a layer, and never to a smaller one or a multiple of that, even where the two lattices match, so it usually meets the face at many different sites. The work of adhesion is the work to part them, or twice the metal's surface energy if that is less. The contact angle follows from it by the Young–Dupré equation.", "method": "r²SCAN+rVV10 with PAW at 450 eV, in the DFT code. The learned potential PET-MAD searched for the face's reconstruction and the film's placing, and DFT relaxed the lowest that it found, with the ceramic's lower half held and the film's outer layers rigid. There is no dipole correction. Each material's crystal and surface energy, and an insulator's band edges, were calculated once beforehand, and aren't among this design's timed runs.", "check_against_measurements": {"summary": "No measurement of wetting was found for these crystals, so the values are unchecked. On insulating oxides and halides, the same method's changes were 0.73 J/m² off, against 0.84 for predicting none.", "properties": {}}, "known_limit": "There is no Hubbard U, and no spin unless the metal is a magnet, so the oxide's metal ions at the cut face may be poorly described.", "warnings": ["This face's ending names its highest atoms, or an ionic crystal's highest cation, which needn't make up its whole outer plane.", "To fit the cell, the film is strained by over 7% in one direction, far more than a thick film would hold. The work to part is that strained film's, while the metal's surface energy, which sets the contact angle and caps the work of adhesion, is the unstrained one."], "caution": "Some of these results are doubtful; see the notes after them.", "work_of_adhesion_J_per_m2": 2.95, "work_to_part_J_per_m2": 2.95, "work_to_part_before_sides_relax_J_per_m2": 3.45, "work_to_part_by_PET_MAD_J_per_m2": 2.35, "given_back_as_sides_relax_J_per_m2": {"film": 0.23, "ceramic": 0.27}, "contact_angle_degrees": 100, "metal_surface_energy_J_per_m2": 3.55, "ceramic_surface_energy_mean_of_both_faces_J_per_m2": 2.37, "first_layer_above_highest_ceramic_atom_angstrom": 1.48, "first_layer_to_nearest_ceramic_atom": {"Ir–Co": {"least_angstrom": 2.66, "mean_angstrom": 3.32, "film_atoms": 14, "film_atoms_near_the_least": 5, "near_means_within_angstrom": 0.35}, "Ir–O": {"least_angstrom": 1.92, "mean_angstrom": 2.59, "film_atoms": 14, "film_atoms_near_the_least": 6, "near_means_within_angstrom": 0.35}, "Ir–Pt": {"least_angstrom": 2.56, "mean_angstrom": 3.07, "film_atoms": 14, "film_atoms_near_the_least": 4, "near_means_within_angstrom": 0.35}}, "in_the_top_angstrom_of_a_cell_of_the_bare_face": "3 O, 1 Pt and 1 Co", "area_angstrom2": 100.8, "film_principal_strains": [0.0611, -0.0769], "angle_as_laid_between_film_shortest_in_plane_bond_and_face_shortest_repeat_degrees": 29.0, "k_mesh": [5, 2, 1], "crystals": ["PtCoO₂ is indexed in R-3m, with a = 2.811 Å, c = 17.763 Å, as DFT relaxed it. It started from the Materials Project's entry mp-19210, which PET-MAD relaxed first."], "structure_relaxed_by_PET_MAD": {"cell_angstrom": [[0.439, -5.606, 0.0], [17.765, 2.803, 0.0], [0.0, 0.0, 26.932]], "elements": ["Co", "Co", "O", "O", "Pt", "Pt", "O", "O", "Co", "Co", "O", "O", "Pt", "Pt", "O", "O", "Co", "Co", "O", "O", "Pt", "Pt", "O", "O", "Co", "Co", "O", "O", "Pt", "Pt", "O", "O", "Co", "Co", "O", "O", "Pt", "Pt", "O", "O", "Co", "Co", "O", "O", "Pt", "Pt", "O", "O", "Co", "Co", "O", "O", "Pt", "Pt", "O", "O", "Co", "Co", "O", "O", "Pt", "Pt", "O", "O", "Co", "Co", "O", "O", "Pt", "Pt", "O", "O", "Co", "Co", "O", "O", "Pt", "Pt", "O", "O", "Co", "Co", "O", "O", "Pt", "Pt", "O", "O", "Ir", "Ir", "Ir", "Ir", "Ir", "Ir", "Ir", "Ir", "Ir", "Ir", "Ir", "Ir", "Ir", "Ir", "Ir", "Ir", "Ir", "Ir", "Ir", "Ir", "Ir", "Ir", "Ir", "Ir", "Ir", "Ir", "Ir", "Ir", "Ir", "Ir", "Ir", "Ir", "Ir", "Ir", "Ir", "Ir", "Ir", "Ir", "Ir", "Ir", "Ir", "Ir", "Ir", "Ir", "Ir", "Ir", "Ir", "Ir", "Ir", "Ir", "Ir", "Ir", "Ir", "Ir", "Ir", "Ir"], "positions_angstrom": [[9.431, -3.489, 5.5], [9.211, -0.686, 5.5], [14.099, 1.105, 5.539], [14.318, -1.698, 5.539], [12.17, 0.954, 5.855], [12.39, -1.849, 5.855], [10.164, 0.798, 6.032], [10.384, -2.005, 6.032], [15.411, -3.022, 6.208], [15.191, -0.22, 6.208], [2.602, -4.026, 6.358], [2.383, -1.223, 6.358], [0.674, -4.178, 6.679], [0.455, -1.375, 6.679], [16.217, 1.271, 6.847], [16.437, -1.532, 6.847], [3.262, 0.256, 7.014], [3.482, -2.547, 7.014], [8.669, -3.55, 7.162], [8.45, -0.747, 7.162], [6.712, -3.704, 7.443], [6.492, -0.901, 7.443], [4.732, -3.859, 7.647], [4.512, -1.056, 7.647], [9.426, 0.739, 7.807], [9.646, -2.063, 7.807], [14.764, -3.073, 7.95], [14.544, -0.27, 7.95], [12.799, -3.226, 8.217], [12.579, -0.424, 8.217], [10.829, -3.38, 8.471], [10.61, -0.578, 8.471], [15.505, 1.216, 8.6], [15.725, -1.587, 8.6], [2.624, 0.206, 8.758], [2.844, -2.597, 8.758], [0.658, 0.052, 9.023], [0.878, -2.751, 9.023], [16.894, -2.905, 9.287], [16.674, -0.103, 9.287], [4.023, -3.915, 9.418], [3.803, -1.112, 9.418], [8.696, 0.682, 9.549], [8.916, -2.121, 9.549], [6.727, 0.527, 9.82], [6.947, -2.275, 9.82], [4.754, 0.369, 10.116], [4.977, -2.432, 10.105], [10.088, -3.431, 10.231], [9.868, -0.632, 10.23], [14.739, 1.173, 10.34], [14.958, -1.627, 10.341], [12.769, 1.01, 10.62], [12.987, -1.785, 10.63], [10.813, 0.854, 10.915], [11.03, -1.941, 10.929], [16.122, -2.945, 11.0], [15.897, -0.139, 11.013], [3.315, -3.997, 11.163], [3.096, -1.19, 11.164], [1.314, -4.135, 11.316], [1.097, -1.331, 11.314], [16.859, 1.347, 11.627], [17.073, -1.457, 11.632], [4.089, 0.288, 11.918], [4.304, -2.517, 11.891], [9.341, -3.47, 11.959], [9.121, -0.681, 11.959], [7.391, -3.658, 12.305], [7.173, -0.861, 12.28], [5.461, -3.834, 12.524], [5.244, -1.037, 12.535], [9.987, 0.805, 12.696], [10.213, -1.992, 12.72], [15.337, -2.989, 12.746], [15.101, -0.167, 12.796], [13.353, -3.157, 13.038], [13.12, -0.312, 13.096], [11.37, -3.324, 13.342], [11.119, -0.483, 13.444], [16.105, 1.333, 13.436], [16.295, -1.507, 13.412], [3.26, 0.148, 13.567], [3.47, -2.674, 13.512], [1.329, 0.086, 13.582], [1.54, -2.775, 13.586], [17.553, -2.772, 13.909], [17.316, -0.012, 13.834], [22.378, -5.528, 15.313], [19.728, -4.301, 15.802], [18.668, -7.723, 15.785], [24.411, -3.765, 15.183], [21.967, -2.796, 15.465], [26.471, -2.166, 14.663], [24.686, -6.622, 15.33], [28.799, -3.154, 15.493], [28.617, -0.347, 15.326], [26.718, -4.96, 14.783], [31.326, -4.523, 15.377], [31.1, -1.695, 15.601], [34.94, -2.685, 15.721], [33.716, -5.818, 15.596], [20.67, -8.094, 17.562], [19.179, -5.989, 17.623], [17.755, -3.801, 17.637], [23.158, -6.921, 17.475], [21.648, -4.733, 17.588], [25.639, -5.864, 17.586], [24.206, -3.572, 17.629], [29.686, -6.793, 17.606], [27.988, -4.732, 17.409], [26.86, -2.386, 17.406], [32.102, -5.569, 17.601], [30.574, -3.415, 17.586], [34.54, -4.393, 17.616], [33.067, -2.202, 17.503], [21.18, -6.48, 19.515], [19.722, -4.278, 19.515], [18.704, -7.681, 19.515], [23.654, -5.278, 19.515], [22.197, -3.076, 19.515], [26.13, -4.077, 19.515], [25.112, -7.481, 19.515], [30.062, -5.078, 19.515], [28.604, -2.876, 19.515], [27.587, -6.28, 19.515], [32.537, -3.877, 19.515], [31.08, -1.675, 19.515], [35.012, -2.676, 19.515], [33.994, -6.079, 19.515], [20.671, -8.181, 21.432], [19.213, -5.979, 21.432], [17.756, -3.777, 21.432], [23.146, -6.98, 21.432], [21.688, -4.778, 21.432], [25.621, -5.779, 21.432], [24.163, -3.577, 21.432], [29.553, -6.78, 21.432], [28.096, -4.578, 21.432], [26.638, -2.376, 21.432], [32.028, -5.579, 21.432], [30.571, -3.377, 21.432], [34.503, -4.378, 21.432], [33.046, -2.175, 21.432]]}, "structure_relaxed_by_DFT": {"cell_angstrom": [[0.439, -5.606, 0.0], [17.765, 2.803, 0.0], [0.0, 0.0, 26.932]], "elements": ["Co", "Co", "O", "O", "Pt", "Pt", "O", "O", "Co", "Co", "O", "O", "Pt", "Pt", "O", "O", "Co", "Co", "O", "O", "Pt", "Pt", "O", "O", "Co", "Co", "O", "O", "Pt", "Pt", "O", "O", "Co", "Co", "O", "O", "Pt", "Pt", "O", "O", "Co", "Co", "O", "O", "Pt", "Pt", "O", "O", "Co", "Co", "O", "O", "Pt", "Pt", "O", "O", "Co", "Co", "O", "O", "Pt", "Pt", "O", "O", "Co", "Co", "O", "O", "Pt", "Pt", "O", "O", "Co", "Co", "O", "O", "Pt", "Pt", "O", "O", "Co", "Co", "O", "O", "Pt", "Pt", "O", "O", "Ir", "Ir", "Ir", "Ir", "Ir", "Ir", "Ir", "Ir", "Ir", "Ir", "Ir", "Ir", "Ir", "Ir", "Ir", "Ir", "Ir", "Ir", "Ir", "Ir", "Ir", "Ir", "Ir", "Ir", "Ir", "Ir", "Ir", "Ir", "Ir", "Ir", "Ir", "Ir", "Ir", "Ir", "Ir", "Ir", "Ir", "Ir", "Ir", "Ir", "Ir", "Ir", "Ir", "Ir", "Ir", "Ir", "Ir", "Ir", "Ir", "Ir", "Ir", "Ir", "Ir", "Ir", "Ir", "Ir"], "positions_angstrom": [[9.431, -3.489, 5.5], [9.211, -0.686, 5.5], [14.099, 1.105, 5.539], [14.318, -1.698, 5.539], [12.17, 0.954, 5.855], [12.39, -1.849, 5.855], [10.164, 0.798, 6.032], [10.384, -2.005, 6.032], [15.411, -3.022, 6.208], [15.191, -0.22, 6.208], [2.602, -4.026, 6.358], [2.383, -1.223, 6.358], [0.674, -4.178, 6.679], [0.455, -1.375, 6.679], [16.217, 1.271, 6.847], [16.437, -1.532, 6.847], [3.262, 0.256, 7.014], [3.482, -2.547, 7.014], [8.669, -3.55, 7.162], [8.45, -0.747, 7.162], [6.712, -3.704, 7.443], [6.492, -0.901, 7.443], [4.732, -3.859, 7.647], [4.512, -1.056, 7.647], [9.426, 0.739, 7.807], [9.646, -2.063, 7.807], [14.764, -3.073, 7.95], [14.544, -0.27, 7.95], [12.799, -3.226, 8.217], [12.579, -0.424, 8.217], [10.829, -3.38, 8.471], [10.61, -0.578, 8.471], [15.505, 1.216, 8.6], [15.725, -1.587, 8.6], [2.624, 0.206, 8.758], [2.844, -2.597, 8.758], [0.658, 0.052, 9.023], [0.878, -2.751, 9.023], [16.894, -2.905, 9.287], [16.674, -0.103, 9.287], [4.023, -3.915, 9.418], [3.803, -1.112, 9.418], [8.696, 0.682, 9.549], [8.916, -2.121, 9.549], [6.727, 0.527, 9.82], [6.947, -2.275, 9.82], [4.762, 0.369, 10.108], [4.984, -2.433, 10.096], [10.083, -3.43, 10.245], [9.863, -0.628, 10.244], [14.726, 1.17, 10.333], [14.945, -1.632, 10.336], [12.752, 1.015, 10.62], [12.973, -1.781, 10.63], [10.798, 0.859, 10.934], [11.016, -1.938, 10.942], [16.113, -2.951, 10.996], [15.89, -0.144, 11.002], [3.312, -4.002, 11.156], [3.095, -1.199, 11.16], [1.312, -4.14, 11.314], [1.098, -1.341, 11.32], [16.861, 1.339, 11.614], [17.076, -1.463, 11.613], [4.093, 0.281, 11.914], [4.306, -2.524, 11.885], [9.331, -3.465, 11.97], [9.113, -0.673, 11.97], [7.372, -3.663, 12.256], [7.158, -0.865, 12.24], [5.452, -3.846, 12.543], [5.242, -1.048, 12.549], [9.98, 0.816, 12.714], [10.207, -1.981, 12.728], [15.335, -2.996, 12.726], [15.108, -0.174, 12.75], [13.348, -3.146, 12.999], [13.128, -0.313, 13.039], [11.376, -3.31, 13.324], [11.136, -0.473, 13.413], [16.099, 1.32, 13.404], [16.287, -1.512, 13.379], [3.261, 0.106, 13.551], [3.465, -2.708, 13.485], [1.317, 0.06, 13.542], [1.534, -2.802, 13.574], [17.541, -2.778, 13.886], [17.304, -0.022, 13.823], [22.341, -5.578, 15.284], [19.739, -4.277, 15.766], [18.744, -7.647, 15.733], [24.392, -3.852, 15.094], [21.976, -2.8, 15.438], [26.489, -2.177, 14.785], [24.728, -6.516, 15.226], [28.907, -3.149, 15.454], [28.716, -0.327, 15.301], [26.792, -4.907, 14.932], [31.438, -4.504, 15.306], [31.165, -1.656, 15.521], [34.947, -2.688, 15.68], [33.812, -5.848, 15.614], [20.719, -8.075, 17.496], [19.217, -5.963, 17.576], [17.749, -3.776, 17.531], [23.23, -6.917, 17.397], [21.722, -4.696, 17.519], [25.687, -5.816, 17.513], [24.252, -3.564, 17.539], [29.693, -6.804, 17.562], [28.07, -4.689, 17.375], [26.799, -2.379, 17.425], [32.124, -5.575, 17.541], [30.639, -3.388, 17.51], [34.56, -4.367, 17.571], [33.09, -2.2, 17.434], [21.22, -6.462, 19.444], [19.763, -4.26, 19.444], [18.745, -7.663, 19.444], [23.695, -5.26, 19.444], [22.238, -3.058, 19.444], [26.17, -4.059, 19.444], [25.152, -7.463, 19.444], [30.102, -5.06, 19.444], [28.645, -2.858, 19.444], [27.627, -6.262, 19.444], [32.577, -3.859, 19.444], [31.12, -1.657, 19.444], [35.052, -2.658, 19.444], [34.034, -6.061, 19.444], [20.711, -8.163, 21.361], [19.254, -5.961, 21.361], [17.796, -3.759, 21.361], [23.186, -6.962, 21.361], [21.729, -4.76, 21.361], [25.661, -5.761, 21.361], [24.204, -3.559, 21.361], [29.593, -6.762, 21.361], [28.136, -4.56, 21.361], [26.679, -2.358, 21.361], [32.068, -5.561, 21.361], [30.611, -3.359, 21.361], [34.543, -4.36, 21.361], [33.086, -2.157, 21.361]]}, "notes_on_the_results": {"warnings": ["The first layer's atoms have moved sideways against one another by 1.1 Å in rms, so that layer has turned or rearranged under the rest of the film, and the results are for that structure. In PET-MAD this placing takes 2.35 J/m² to part, against a median of 2.15 for all 16."]}, "run_times": ["search of a film's placings with PET-MAD (144 atoms): 210 s on 16 vCPUs (AMD EPYC).", "r²SCAN+rVV10 relaxation of a slab, 5 runs (56 to 144 atoms): 49 to 996 s each on 16 vCPUs (AMD EPYC, Intel Xeon)."]}